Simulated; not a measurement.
{"formula": "YPd4Zn3", "space_group": "R-3m", "property": "electric field gradients and quadrupole couplings", "method": {"name": "r²SCAN", "program": "our DFT code", "known_error": "In our tests on 74 crystals, 83 quadrupole couplings of various elements lay typically 10% from the measured ones, and within 25% four times in five, though small ones can be far off."}, "notes": ["The gradients are for atoms at rest. Vzz is the tensor's principal value of largest size. A coupling is the size of eQVzz/h, for the isotope's tabulated quadrupole moment Q (Stone, IAEA, INDC(NDS)-0833, 2021). A site's number counts its element's sites in the structure's order."], "caution": "Some of these results are doubtful; see the notes after them.", "values": {"sites": {"Y": {"Vzz_1e21_V_per_m2": -3.82, "asymmetry": 0.0}, "Pd1": {"Vzz_1e21_V_per_m2": 4.3, "asymmetry": 0.0, "isotope": "105Pd", "quadrupole_coupling_size_MHz": 68.7, "highest_NQR_line_MHz": 20.6}, "Pd2": {"Vzz_1e21_V_per_m2": 2.45, "asymmetry": 0.0, "isotope": "105Pd", "quadrupole_coupling_size_MHz": 39.0, "highest_NQR_line_MHz": 11.7}, "Zn1": {"Vzz_1e21_V_per_m2": -2.07, "asymmetry": 0.0, "Vzz_axis": "along c (towards a neighbouring Pd)", "isotope": "67Zn", "quadrupole_coupling_size_MHz": 6.1, "highest_NQR_line_MHz": 1.83}, "Zn2": {"Vzz_1e21_V_per_m2": 3.95, "asymmetry": 0.0, "Vzz_axis": "along c (towards a neighbouring Pd)", "isotope": "67Zn", "quadrupole_coupling_size_MHz": 11.6, "highest_NQR_line_MHz": 3.49}}}, "structure": {"cell": {"a": 4.373, "c": 23.191}, "sites": [["Y", "3a", 0, 0, 0], ["Pd", "6c", 0, 0, 0.1287], ["Pd", "6c", 0, 0, 0.3935], ["Zn", "3b", 0, 0, 0.5], ["Zn", "6c", 0, 0, 0.2444]], "relaxed_in": "r²SCAN", "starting_structure": "a calculated one from the Alexandria database"}, "ground_state": {"method": "r²SCAN", "program": "our DFT code", "energy_above_hull_meV_per_atom": 62, "magnetic_order": "none"}, "notes_on_the_results": {"notes": ["The gradient at Pd1 and Pd2 is what is left of large parts that cancel. In our repeats of gradients over 0.3 × 10²¹ V/m² that passed our other checks, our DFT code's and VASP's sizes differed by over a quarter at 3 of 36 sites of Pd and 12 of 55 of Pt.", "At Y, Pd1 and Pd2, a coarser mesh of k-points may change the gradient by up to a quarter, or by 0.04 × 10²¹ V/m² where it is small."]}, "run_times": {"this_property": ["Our DFT code, r²SCAN single point with electric field gradients, 2 runs (8 atoms): 11 s (1,728 k-points) and 22 s (4,000 k-points) on 16 vCPUs (AMD EPYC)."]}}